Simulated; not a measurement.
{"formula": "Ag2HgSiTe2Se2", "space_group": "Fmm2", "property": "electronic permittivity and Born charges", "method": {"name": "HSE06 perturbation theory, with the ions held, on the structure from r²SCAN+rVV10", "program": "dft", "known_error": "In our tests of HSE06 on 19 crystals without moments, the electronic permittivity was typically 2% from the measured one, and at worst 35% too low."}, "notes": ["The structure's stability wasn't tested in HSE06.", "The values leave out spin–orbit coupling.", "The remaining notes are on the crystal's structure and ground state.", "r²SCAN+rVV10 puts Cu's and Ag's filled d levels too high, so such a compound's gap is typically 0.6 to 1.1 eV too narrow, and can close."], "caution": "Some of these results are doubtful; see the notes after them.", "values": {"electronic_permittivity": null, "refractive_index": null, "principal_refractive_indices": null, "birefringence": null, "reflectance_below_the_gap": null, "electronic_polarisability_Å3_per_formula_unit": null, "electronic_permittivity_tensor": null, "born_charges_e": null}, "structure": {"cell": {"a": 8.542, "b": 8.739, "c": 12.099}, "sites": [["Ag", "8b", 0.25, 0.25, 0], ["Hg", "4a", 0, 0, 0.2464], ["Si", "4a", 0, 0, 0.7229], ["Te", "8c", 0, 0.2215, 0.8571], ["Se", "8d", 0.2218, 0, 0.617]], "relaxed_in": "r²SCAN+rVV10", "starting_structure": "a calculated one from the Open Quantum Materials Database"}, "ground_state": {"method": "r²SCAN+rVV10", "program": "dft", "energy_above_hull_meV_per_atom": 77, "magnetic_order": "none"}, "notes_on_the_results": {"notes": ["The numbers that follow are only as calculated, and are too unsure to count as results. The response to a field didn't converge with the k-points of our usual mesh, and no finer one was run. The DFT code puts the error of ε∞ at 3.7.", "Electronic permittivity ε∞, with the ions held: 7.94 along a, 9.95 along b and 7.92 along c, with a mean of 8.60. Well below the gap and above the vibrations, the mean gives a refractive index of 2.933, and the birefringence is 0.341.", "Born charges in e, as means over directions: Ag +1.16 (principal values +0.96, +1.21 and +1.29), Hg +2.75 (principal values +1.69, +3.16 and +3.40), Si +2.56 (principal values +2.04, +2.67 and +2.98), Te −1.63 (principal values −2.73, −1.33 and −0.83), Se −2.18 (principal values −3.31, −1.67 and −1.57).", "Where the gap without exact exchange is narrow or closed, as it is here, HSE06's electronic permittivity can be far off."]}, "run_times": {"this_property": ["HSE06 single point (8 atoms, 45 k-points): 36 s on 16 vCPUs (Intel Xeon).", "HSE06 DFPT permittivity and Born charges with their ground state (8 atoms, 45 k-points, 144-point k-mesh for the field's response in a reduced basis, 2×2×2 k-mesh for the exact exchange in that response): 56 min on 32 vCPUs (Intel Xeon).", "Together these used 30 vCPU-hours."]}}